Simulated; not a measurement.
{"formula": "La2GaSn8", "space_group": "P4/mmm", "property": "plasma frequency and Fermi velocity", "method": {"name": "r²SCAN", "program": "The DFT code and BoltzTraP2 26.3.1", "known_error": "In our tests on 28 metals, its plasma frequencies missed the measured ones by 13% in the median and were mostly too high, most of all in the magnets Fe and FeSn, at 1.7 and 2.6 times the measured."}, "notes": ["BoltzTraP2 interpolated the bands from 8190 irreducible k-points. The sums over the Fermi surface are at 300 K, without spin–orbit coupling. The plasma frequency is Drude's, unscreened. All electrons are taken to have one mean free path λ, which isn't calculated. Correlations that make electrons heavier are left out.", "The remaining notes are on the crystal's structure and ground state.", "r²SCAN puts grey tin, the reference for Sn, about 0.1 eV per atom too far below white tin, the metal (against the real difference in Mehl et al., arXiv:2010.07168). So a metal's formation energy can be about 0.1 eV too high for each Sn atom, as our fit to measured intermetallics also finds, with a wide scatter. That changes its energy above the hull only where elemental Sn is a competing phase."], "structure": {"cell": {"a": 4.632, "c": 14.344}, "sites": [["La", "2g", 0, 0, 0.3338], ["Ga", "1a", 0, 0, 0], ["Sn", "2e", 0, 0.5, 0.5], ["Sn", "2h", 0.5, 0.5, 0.3085], ["Sn", "4i", 0, 0.5, 0.1418]], "relaxed_in": "r²SCAN", "starting_structure": "a calculated one from the Alexandria database"}, "values": {"plasma_frequency_eV": 4.67, "rms_fermi_velocity_1e5_m_per_s": 6.63, "resistivity_times_mean_free_path_1e-16_ohm_m2": 16.9, "lowest_plasma_frequency_eV": 3.73, "highest_plasma_frequency_eV": 5.07, "resistivity_times_mean_free_path_along_best_axis_1e-16_ohm_m2": 14.9, "resistivity_times_mean_free_path_along_worst_axis_1e-16_ohm_m2": 22.8}, "ground_state": {"method": "r²SCAN", "program": "dft", "energy_above_hull_meV_per_atom": 115, "magnetic_order": "none"}, "notes_on_the_results": {"notes": ["The plasma frequency is 5.07 eV in the ab plane and 3.73 along c, with a root mean square of 4.67. On their own k-mesh, these sums have 0.53 states per eV and atom at the Fermi level.", "The resistivity times λ is 14.9 × 10⁻¹⁶ Ω m² in the ab plane and 22.8 along c, with a harmonic mean of 16.9."]}, "run_times": {"this_property": ["r²SCAN single point with band energies (11 atoms, 144 k-points, bands at 40 k-points): 25 s on 4 vCPUs (Intel Xeon).", "r²SCAN single point with band energies, 16 runs (11 atoms, 144 k-points): from 11 s (bands at 84 k-points) to 98 s (bands at 2,047 k-points) on 16 vCPUs, summing to 12 min.", "BoltzTraP2, band interpolation and Boltzmann transport, 6 runs (11 atoms, 6 bands): from 3 s (40 irreducible k-points) to 71 s (3,045 irreducible k-points) on 4 vCPUs (Intel Xeon), summing to 1.7 min.", "BoltzTraP2, band interpolation and Boltzmann transport (11 atoms, 6 bands, 8,190 irreducible k-points): 4.9 min on 32 vCPUs (Intel Xeon).", "Together these used 6.0 vCPU-hours."]}}